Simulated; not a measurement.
{"step": "CH2CH* → CH2* + CH*", "face": "Rh(211)", "about": "Part of a network of reactions for the thermal atomic layer deposition of Rh on itself. The slab was cut from the crystal at rev-vdW-DF2's lattice (a = 3.811 Å), and is 8.4 Å thick, with its lowest 50% of atoms held. It has (111) terraces three atoms wide, between (100) steps. In rev-vdW-DF2's tests of this slab with Cl, CO and an adatom, a finer k-mesh than the energies' moved an energy of adsorption by up to 0.02 eV (1.3%), a wider cell (where the site was the same) by 0.006 eV (0.4%), and more held layers by 0.03 eV (1.7%), where the percentages are of those energies' mean size. The clean slab has no moment in rev-vdW-DF2, but r²SCAN+rVV10 has a magnetic state that is 2 meV an atom lower, which isn't used.", "method": "Plane-wave PAW DFT in our DFT code. rev-vdW-DF2 made the structures and vibrations, from starts that learned potentials proposed, and r²SCAN+rVV10, optB88-vdW and RPBE are single points on those structures. optB88-vdW is close kin to rev-vdW-DF2, so their agreement shows little, and RPBE has no dispersion, so it binds large fragments too weakly. A star marks what is adsorbed. Each fragment is alone in its cell on a clean face, where a film that grows is crowded and rough. Energies are electronic, with no zero-point energy unless they say so. The slab is Rh72, with its lowest 36 atoms held, in a cell of 1.07 nm² by 25 Å, with a dipole correction. Its k-mesh is 2×2 shifted for structures and 3×3 for energies, which are extrapolated from a Gaussian smearing of 0.2 eV. Each energy had a search for lower electronic states. rev-vdW-DF2's also tested for a magnet, and the other methods have spin only where it found one. Wavenumbers are with the slab held still, so by the reduced mass the stretch of a bond to one of its atoms is too low, by up to about half where that atom is much the lighter. Reactants and products are each at their lowest found, and apart, from runs that aren't among those timed here. Atoms count as bonded within 1.22 times the sum of their covalent radii plus 0.1 Å, and hollows of different stacking aren't told apart.", "search": "The learned potential PET-MAD began 18 scans and 40 guesses with the bonds half made, and refined the lowest, which it also tried at 24 other places. Another learned potential climbed from 32 copies of the lowest tops. DFT tried 2 of the lowest paths, and a lower one may exist. Moves between sites and conformers are taken to be faster than the step. One calculator jumped between all these structures, which is the likely cause of any warning on its trajectory's energy.", "known_errors": ["Against 15 barriers of small molecules on Ru, Rh, Ir and NiAl, derived from measurements (three are those of functionals that match molecular beams, one of them RPBE), the mean absolute error was 0.41 eV (46% of the mean size) in rev-vdW-DF2, 0.50 (55%) in r²SCAN+rVV10, 0.35 (39%) in optB88-vdW and 0.16 (18%) in RPBE. On average rev-vdW-DF2 put the 7 from the gas 0.56 eV (77%) too low, the 5 splittings on the surface 0.29 eV (31%) too low and the 3 recombinations 0.28 eV (22%) too high. In rev-vdW-DF2, 29 differences between them of over 0.2 eV (0.87 on average) were 58% off, and 86% had the right sign. So rev-vdW-DF2 missed our pass mark (0.2 eV and 25%, with differences under 50% off and 85% right in sign). RPBE met it. Trends between faces are barely tested. No measured case had a halogen, a precursor or a large ligand, or was on Mo or a silicide.", "A random 162 steps were searched again on PET-MAD alone, about three times as hard and from another seed. In rev-vdW-DF2 its top was over 0.1 eV lower (about 14% of a typical barrier) in 24, and that much higher in 11. Only 10 of the lower ones were converged saddles that lead to the products, and those were at most 0.5 eV lower.", "As a test of the program alone, VASP made r²SCAN+rVV10 single points on the same structures for 1099 steps of smaller fragments without spin. Its barriers differed from our DFT code's by a mean 0.004 eV (0.6% of their mean size), and by at most 0.03."], "outcome": "The top is a saddle that was converged on DFT's forces, with a negative curvature along its mode. DFT relaxations from its two sides gave the structures before and after it. Those could stop at 0.05 eV/Å, so either may be a shelf and no true minimum.", "top_above_the_reactants_eV": {"rev-vdW-DF2": 0.99, "r²SCAN+rVV10": 1.0, "optB88-vdW": 1.1, "RPBE": 1.13, "range": "0.14 eV, 13% of their mean size (0.11 eV without RPBE)"}, "reaction_energy_eV": {"rev-vdW-DF2": -0.23, "r²SCAN+rVV10": -0.36, "optB88-vdW": -0.12, "RPBE": -0.05, "range": "0.31 eV, 163% of their mean size (0.24 eV without RPBE)", "signs": "agree"}, "rates": {"about": "By transition-state theory, at kT/h over the highest in free energy of the top and the two sides, with no tunnelling, diffusion or count of equivalent paths. Where two fragments meet, a constant is per site, and is to be multiplied by both coverages. The adsorbate's atoms vibrate harmonically on a rigid slab, with imaginary modes and those under 50 cm⁻¹ raised to that, which understates the entropy of what is loosely bound.", "°C": [200, 300, 400], "forward": {"rev-vdW-DF2_zero_point_change_to_the_top_eV": -0.1, "rev-vdW-DF2_prefactor_over_the_top_at_300_°C_per_s": "2.7e+12", "log10_rate_constant_per_s": {"rev-vdW-DF2": [2.9, 4.6, 5.8], "r²SCAN+rVV10": [2.8, 4.5, 5.7], "optB88-vdW": [1.7, 3.6, 5.0], "RPBE": [1.3, 3.3, 4.7], "range": [1.6, 1.3, 1.1], "range_without_RPBE": [1.2, 1.0, 0.8]}}, "backward": {"rev-vdW-DF2_zero_point_change_to_the_top_eV": 0.02, "rev-vdW-DF2_prefactor_over_the_top_at_300_°C_per_s": "2.5e+12", "log10_rate_constant_per_s": {"rev-vdW-DF2": [-0.8, 1.5, 3.1], "r²SCAN+rVV10": [-2.3, 0.3, 2.1], "optB88-vdW": [-0.8, 1.5, 3.1], "RPBE": [-0.5, 1.7, 3.3], "range": [1.8, 1.4, 1.2], "range_without_RPBE": [1.5, 1.2, 1.0]}}}, "in_rev-vdW-DF2": {"apart": {"CH2CH*": "C to 2 Rh; C to 1 Rh", "CH2*": "C to 2 Rh", "CH*": "C to 4 Rh"}, "along_the_path": {"before": {"eV_against_the_top_on_the_structures_mesh": -1.01, "parting_C1–C3_Å": 1.41, "bonded": "C to 2 Rh; C to 1 Rh"}, "top": {"eV_against_the_top_on_the_structures_mesh": 0.0, "parting_C1–C3_Å": 1.83, "bonded": "C to 3 Rh; C to 2 Rh"}, "after": {"eV_against_the_top_on_the_structures_mesh": -0.3, "parting_C1–C3_Å": 2.36, "bonded": "C to 3 Rh; C to 2 Rh"}}, "at_the_top": {"bonds_to_the_slab_Å": {"C1–Rh(s)": [1.99, 1.99, 2.03], "C3–Rh(s)": [2.11, 2.11]}, "own_bonds_Å": {"C1–H2": 1.1, "C1–C3": 1.83, "C3–H4": 1.09, "C3–H5": 1.11}, "bader_charge_e": -0.35, "bader_charges_e": {"C1": -0.29, "H2": 0.09, "C3": -0.29, "H4": 0.06, "H5": 0.08}, "work_function_eV": {"clean": 5.15, "with_it": 4.9}, "d_band_centre_of_the_bonded_atoms_when_clean_eV": -1.69, "largest_move_of_a_slab_atom_Å": 0.16, "wavenumbers_cm-1": "381i 261 264 449 458 502 561 735 750 756 963 1307 2873 2995 3050", "structure_Å": "C1 0.00 0.00 0.98; H2 -0.33 -0.41 1.94; C3 1.10 1.35 1.51; H4 0.98 1.20 2.59; H5 1.79 2.19 1.27; Rh(s) -0.75 -0.91 -0.67; Rh(s) 1.80 -0.07 0.12; Rh(s) -0.42 1.75 0.12"}}, "run_times": ["a search for a fragment's poses with the learned potential PET-MAD (77 atoms): 124 s on 16 vCPUs (AMD EPYC).", "a search for a step's saddles with the learned potential PET-MAD (77 atoms): 1,070 s on 16 vCPUs (Intel Xeon).", "rev-vdW-DF2 search for a saddle and its ends in our DFT code, with the learned potential PET-MAD choosing the steps (77 atoms): 2,767 s on 16 vCPUs (Intel Xeon).", "rev-vdW-DF2 relaxation of a slab in our DFT code (72 atoms): 34 s on 16 vCPUs (AMD EPYC).", "rev-vdW-DF2 single point on a slab in our DFT code, with a search for lower electronic states, 3 runs (72 to 77 atoms): 25 to 363 s each on 16 vCPUs (AMD EPYC).", "r²SCAN+rVV10 single point on a slab in our DFT code, with a search for lower electronic states, 2 runs (72 to 77 atoms): 122 to 521 s each on 16 vCPUs (AMD EPYC, Intel Xeon).", "optB88-vdW single point on a slab in our DFT code, with a search for lower electronic states, 2 runs (72 to 77 atoms): 38 to 161 s each on 16 vCPUs (AMD EPYC, Intel Xeon).", "RPBE single point on a slab in our DFT code, with a search for lower electronic states, 2 runs (72 to 77 atoms): 29 to 159 s each on 16 vCPUs (AMD EPYC, Intel Xeon).", "searches for saddles and their ends with a learned potential, and not DFT (77 atoms): 23 s on one shared H100.", "rev-vdW-DF2 force constants of an adsorbate by finite differences in our DFT code (77 atoms): 1,440 s on 16 vCPUs (Intel Xeon)."]}